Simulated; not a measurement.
{"series": "RuCl* → Ru* + Cl* on CsCl-type RuSi(110)", "what_changes": "the layer that covers the face", "about": "These values are gathered from the members' own records, and the series may have further members that aren't given here. A pair of members is compared in the methods that have both. The methods disagree on it if two put it in opposite orders, each by more than any stated margin, and it's otherwise too close to tell if one is within that margin. Signs are counted likewise. A percentage is null where the mean size is within the margin. Agreement between methods doesn't show that they're right.", "quantities": [{"quantity": "the top above the reactants, in eV", "methods_and_checks": ["Plane-wave PAW DFT. rev-vdW-DF2 made the structures and vibrations, from starts that learned potentials proposed, and r²SCAN+rVV10, optB88-vdW and RPBE are single points on those structures. optB88-vdW is close kin to rev-vdW-DF2, so their agreement shows little. RPBE has no dispersion, so it binds large fragments too weakly, to the slab and to each other. A star marks what is adsorbed. Energies are electronic, with no zero-point energy unless they say so. PET-MAD ran with D3 dispersion. A covered cell keeps its whole layer, and no barrier to getting through that is counted. Against 15 barriers of small molecules on Ru, Rh, Ir and NiAl, derived from measurements (three are those of functionals that match molecular beams, one of them RPBE), the mean absolute error was 0.41 eV (46% of the mean size) in rev-vdW-DF2, 0.50 (55%) in r²SCAN+rVV10, 0.35 (39%) in optB88-vdW and 0.16 (18%) in RPBE. On average rev-vdW-DF2 put the 7 from the gas 0.56 eV (77%) too low, the 5 splittings on the surface 0.29 eV (31%) too low and the 3 recombinations 0.28 eV (22%) too high. In rev-vdW-DF2, 29 differences between them of over 0.2 eV (0.87 on average) were 58% off, and 86% had the right sign. So rev-vdW-DF2 missed our pass mark (0.2 eV and 25%, with differences under 50% off and 85% right in sign). RPBE met it. Trends between faces are barely tested. No measured case had a halogen, a precursor or a large ligand, or was on Mo or a silicide. That check is of clean faces. Among spectators only two values were checked, water's binding among O on Ru and CO's barrier to burning among O on Rh (with 0.44 of a layer, against the measured 0.5), and the mean absolute error was 0.18 eV (20% of the mean size) in rev-vdW-DF2, 0.33 (37%) in r²SCAN+rVV10, 0.18 (21%) in optB88-vdW and 0.27 (30%) in RPBE. These are too few for a pass."], "members": [{"member": "none", "rev-vdW-DF2": 0.86, "r²SCAN+rVV10": 0.73, "optB88-vdW": 0.86, "RPBE": 0.96}, {"member": "Si*, 14 in the cell, or 14.4 a nm²", "note": "Its own record lists doubts.", "rev-vdW-DF2": 0.05, "r²SCAN+rVV10": 0.09, "optB88-vdW": 0.03, "RPBE": 0.01}], "agreement": {"margin": 0.05, "all methods but RPBE": {"on_each_member's_sign": {"agree": 1, "disagree": 0, "too_close_to_tell": 1}, "on_each_pair's_order": {"agree": 1, "disagree": 0}}, "all methods": {"on_each_member's_sign": {"agree": 1, "disagree": 0, "too_close_to_tell": 1}, "on_each_pair's_order": {"agree": 1, "disagree": 0}}, "r²SCAN+rVV10 against rev-vdW-DF2": {"on_each_member's_sign": {"agree": 1, "disagree": 0, "too_close_to_tell": 1}, "on_each_pair's_order": {"agree": 1, "disagree": 0}, "mean_difference": -0.045, "mean_absolute_difference_as_percent_of_the_mean_size": 18.7, "mean_absolute_difference_in_changes_between_members_as_percent_of_their_mean_size": 21.0}, "optB88-vdW against rev-vdW-DF2": {"on_each_member's_sign": {"agree": 1, "disagree": 0, "too_close_to_tell": 1}, "on_each_pair's_order": {"agree": 1, "disagree": 0}, "mean_difference": -0.01, "mean_absolute_difference_as_percent_of_the_mean_size": 2.2, "mean_absolute_difference_in_changes_between_members_as_percent_of_their_mean_size": 2.5}, "RPBE against rev-vdW-DF2": {"on_each_member's_sign": {"agree": 1, "disagree": 0, "too_close_to_tell": 1}, "on_each_pair's_order": {"agree": 1, "disagree": 0}, "mean_difference": 0.03, "mean_absolute_difference_as_percent_of_the_mean_size": 15.4, "mean_absolute_difference_in_changes_between_members_as_percent_of_their_mean_size": 17.3}}}]}